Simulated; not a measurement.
{"formula": "PdF2", "space_group": "Pa-3", "property": "magnetic ordering temperature, exchange couplings and magnons", "method": {"name": "r²SCAN fit to collinear orders' energies, with a classical Monte Carlo", "program": "The DFT code and UppASD 6.0.2", "known_error": "On insulators in our tests, it came within a quarter of the measured ordering temperature for 8 of 17, and was mostly too high."}, "notes": ["The couplings are from the energies of collinear orders, with the relaxed crystal held. 11 runs were made, in cells of up to 24 atoms. The k-meshes have 27 to 54 points. The order's distortion, which is averaged out of the structure, is left out of these runs too. It lowers the calculated order, so the model can understate that order's stability and its ordering temperature.", "The Curie–Weiss temperature is much rougher than an ordering temperature, and can have the wrong sign where couplings compete.", "A coupling's neighbours are the number of such pairs that an atom of its first site has, on average.", "With the same couplings, quantum spins S would have mean-field and Curie–Weiss temperatures (S + 1)/S times as large as these classical ones.", "The remaining notes are on the crystal's structure and ground state.", "The measured crystal that matches it was made under high pressure, and may be only metastable at normal pressure.", "r²SCAN can choose the wrong magnetic order, or give one to a crystal that really has none."], "caution": "Some of these results are doubtful; see the notes after them.", "values": {"neel_temperature_K": null, "mean_field_temperature_K": 165, "curie_weiss_temperature_K": -495, "model_keeps_the_order": true, "magnon_bandwidth_meV": 85, "mean_spins_with_what_they_induce_μB": {"Pd": 2.0}, "chief_couplings": [{"pair": "Pd–Pd", "distance_Å": 3.77, "neighbours": 12, "spins": "67% opposed", "J_meV": -10.7}]}, "structure": {"cell": {"a": 5.331}, "sites": [["Pd", "4a", 0, 0, 0], ["F", "8c", 0.3432, 0.3432, 0.3432]], "relaxed_in": "r²SCAN", "starting_structure": "a measured one from the Crystallography Open Database"}, "measured": ["The measured magnetic order is antiferromagnetic, on a precipitate, at low temperature (Mazej et al., Journal of Fluorine Chemistry, 2001).", "The measured Néel temperature is about 180 K, on a precipitate (Mazej et al., Journal of Fluorine Chemistry, 2001).", "A real order can be non-collinear, or repeat over a longer distance than any of the few arrangements that are calculated."], "ground_state": {"method": "r²SCAN", "program": "dft", "energy_above_hull_meV_per_atom": 0, "magnetic_order": "antiferromagnetic"}, "notes_on_the_results": {"notes": ["They are fitted to E = −Σ J e·e over pairs of unit vectors, so a positive J favours parallel spins. There are 4 couplings, out to 7.5 Å, which take in those of longer bonds. Of the couplings, 3 are too small to tell from none, and taken as none. The fit has no separate term for one bond within that reach. The fit misses the energies by 1.5 meV per spin, where those energies span 88 meV per spin. So large a misfit could hide weak couplings that matter, so the results are rough.", "All of one atom's couplings add up to: Pd +42.7 meV. In such a sum each counts as positive where it favours this order. In the model, parallel spins lie 85 meV per spin above this order, with the structure held.", "In the model this order is stable against every small turn, so no spiral, canting or other order lies lower.", "In a classical Monte Carlo (UppASD) it orders at 49 K, against 165 K in mean field. In two directions or three the order has next to no stiffness against a slow twist, since its couplings are weak there, or cancel. The Monte Carlo's figure then rests on what little holds the order together, and on the shape of the sample that was simulated, so it isn't given as a value. Whether and where the real crystal orders would also depend on quantum fluctuations and on the anisotropy, which is left out.", "The magnons are from linear spin-wave theory without anisotropy, and a softer mode lies below the long waves, so no speed is given for them.", "The remaining notes are on the crystal's structure and ground state.", "In its magnetic order, a distortion strains the crystal by up to 1.8% and shifts atoms by up to 0.03 Å, which is averaged out in the structure that is given.", "Without a U, the gap in r²SCAN of a compound with moments on an open d shell can be several times too narrow."]}, "run_times": {"this_property": ["r²SCAN single point, 9 runs (spin-polarised): from 7 s (12 atoms, 54 k-points) to 26 s (24 atoms, 36 k-points) on 4 vCPUs (AMD EPYC), summing to 2.2 min.", "r²SCAN single point, 2 runs (24 atoms, spin-polarised): 10 s (3×3×3 k-mesh) and 13 s (45 k-points) on 16 vCPUs (AMD EPYC).", "UppASD, classical Heisenberg Monte Carlo temperature scan with the model's ground state and spin waves (4 spins and 24 couplings per cell, supercells of some thousands of spins): 24 s on 16 vCPUs (Intel Xeon).", "Together these used 21 vCPU-minutes."]}}